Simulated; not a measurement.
{"material": "amorphous Ta₀.₆Zn₀.₄O₁.₉ on InAs", "family": "amorphous insulators on silicon, germanium and other cubic channels", "design": {"channel": "InAs", "host": "Ta", "guest": "Zn", "share": 0.4, "nitrogen": 0}, "what": "one cell of amorphous Ta₀.₆Zn₀.₄O₁.₉", "formula": "Ta22Zn15O70", "method": "Quenched from the melt with the learned potential PET-MAD, which also gave the vibrations, and relaxed with its cell in r²SCAN (our DFT code). The gap with vibrations is from one snapshot, so its difference from the gap at rest is noisy. A gap is at Γ. It passes over one filled level for every 20 anions, and up to as many empty ones that are spread over fewer than ten atoms. The optical permittivity is from r²SCAN in VASP.", "check_against_measurements": {"summary": "This method failed its check, against internal photoemission from one group on 12 channels and photoemission from seven groups on silicon. Between channels, a change in the insulator's conduction edge over the channel's valence edge was 0.68 eV off (root mean square), where 0.5 was allowed and predicting no change gives 0.70. A change of insulator was 0.69 eV off for electrons, against 0.64, and 0.87 for holes, against 0.92. Without silica, both were about twice as far off as predicting no change. Against internal photoemission, the conduction edges of insulators other than silica lay 0.5 eV too low on silicon, on average, and 0.5 eV too high on germanium. Barriers for holes were 0.7 eV too high on average, and Al₂O₃'s and HfO₂'s on silicon 0.9 to 2.3 eV too high. Nine of the alloy channels weren't compared, SiGe among them. The channel's gap, which the barrier for electrons subtracts, is unchecked, as are the density, the permittivity and the bonds.", "properties": {}}, "caveats": ["By our own rule, a cell is partly crystallised if its cations' strongest Bragg peak is over half a perfect crystal's. Glassy ones have 0.15 to 0.4 of it, and some lie between.", "The hybrid's gaps of these glasses can miss those of real films by about 2 eV either way. Silica's is 9.9 eV against a measured 8.9 (Afanas'ev and Stesmans, 2000)."], "quench_ps": 15.0, "partly_crystallised": false, "density_g_cm3": 6.298, "optical_permittivity_zz": 3.604, "gap_ev": {"r2scan": 3.83, "hse06": 4.991, "dielectric_dependent_pbe0": 6.018, "dielectric_dependent_pbe0_with_vibrations": 5.56}, "cations": {"Ta": {"anions_around": 5.455, "median_bond_angstrom": 1.953}, "Zn": {"anions_around": 4.067, "median_bond_angstrom": 1.968}}, "largest_force_left_ev_angstrom": 0.018, "structure_from_learned_potential": {"lattice_angstrom": [[11.719, 0.0, 0.0], [0.0, 11.719, 0.0], [0.0, 0.0, 11.719]], "sites_fractional": [["O", 0.9773, 0.4503, 0.1157], ["O", 0.7359, 0.0643, 0.5934], ["O", 0.5628, 0.8461, 0.5244], ["O", 0.9127, 0.0242, 0.417], ["O", 0.907, 0.8949, 0.6417], ["O", 0.2274, 0.7406, 0.9592], ["Ta", 0.0163, 0.1412, 0.8312], ["Ta", 0.5449, 0.7678, 0.6919], ["Zn", 0.5205, 0.506, 0.12], ["Ta", 0.6828, 0.6469, 0.9377], ["Ta", 0.1313, 0.8603, 0.8701], ["Ta", 0.9264, 0.6163, 0.7932], ["Ta", 0.2716, 0.4445, 0.0964], ["O", 0.7934, 0.5163, 0.784], ["O", 0.2769, 0.0474, 0.5657], ["O", 0.4705, 0.3109, 0.8784], ["Ta", 0.0323, 0.0205, 0.1225], ["O", 0.5498, 0.4358, 0.5202], ["O", 0.6155, 0.6396, 0.6216], ["Zn", 0.3914, 0.9794, 0.9642], ["O", 0.3946, 0.8447, 0.0757], ["O", 0.2667, 0.9492, 0.8622], ["Zn", 0.4386, 0.4864, 0.8774], ["Ta", 0.4392, 0.5532, 0.5717], ["O", 0.9037, 0.2788, 0.4003], ["O", 0.5618, 0.7134, 0.8396], ["O", 0.803, 0.7273, 0.8435], ["O", 0.0785, 0.8313, 0.4506], ["O", 0.6634, 0.8896, 0.7096], ["Zn", 0.56, 0.8529, 0.1157], ["Zn", 0.2341, 0.1955, 0.9545], ["Ta", 0.6361, 0.4971, 0.3931], ["O", 0.178, 0.2695, 0.4866], ["Zn", 0.0182, 0.3746, 0.9694], ["O", 0.6604, 0.7382, 0.0565], ["O", 0.1585, 0.5845, 0.1087], ["O", 0.0258, 0.5038, 0.8626], ["O", 0.5087, 0.6138, 0.4173], ["Ta", 0.6064, 0.7632, 0.3934], ["O", 0.3823, 0.5989, 0.1429], ["O", 0.402, 0.6964, 0.6424], ["O", 0.386, 0.2684, 0.6359], ["Zn", 0.8129, 0.8859, 0.7903], ["Zn", 0.2876, 0.9358, 0.6836], ["O", 0.6249, 0.333, 0.3435], ["O", 0.4525, 0.9181, 0.6923], ["O", 0.1318, 0.9934, 0.2433], ["O", 0.5369, 0.0779, 0.4803], ["Ta", 0.803, 0.4682, 0.1525], ["O", 0.027, 0.7274, 0.8651], ["O", 0.898, 0.0977, 0.1801], ["Ta", 0.9187, 0.4141, 0.4732], ["O", 0.3599, 0.1286, 0.0145], ["O", 0.7995, 0.5521, 0.0157], ["Zn", 0.8292, 0.2298, 0.266], ["O", 0.5298, 0.8094, 0.2691], ["O", 0.1979, 0.4407, 0.2548], ["O", 0.8818, 0.4975, 0.2933], ["O", 0.7832, 0.3175, 0.138], ["O", 0.1569, 0.1977, 0.8087], ["O", 0.5721, 0.5272, 0.9647], ["Ta", 0.8055, 0.9836, 0.2864], ["O", 0.2947, 0.51, 0.946], ["O", 0.1606, 0.83, 0.7088], ["O", 0.4633, 0.4687, 0.7144], ["O", 0.6728, 0.3369, 0.7131], ["O", 0.1736, 0.3361, 0.0322], ["Ta", 0.5577, 0.186, 0.3467], ["Zn", 0.0426, 0.7852, 0.6041], ["Ta", 0.2949, 0.7282, 0.107], ["Zn", 0.6903, 0.4959, 0.653], ["O", 0.7345, 0.8691, 0.3674], ["O", 0.9656, 0.6453, 0.6465], ["Ta", 0.0813, 0.8352, 0.2983], ["Zn", 0.2077, 0.4157, 0.4253], ["O", 0.0243, 0.978, 0.8318], ["Ta", 0.5759, 0.0093, 0.6204], ["O", 0.3063, 0.5051, 0.5127], ["Ta", 0.8871, 0.035, 0.5732], ["O", 0.8031, 0.0146, 0.8929], ["O", 0.0261, 0.6824, 0.2643], ["O", 0.5238, 0.1476, 0.2042], ["Ta", 0.6868, 0.0405, 0.9987], ["O", 0.6402, 0.1862, 0.9956], ["O", 0.4009, 0.2249, 0.3897], ["Ta", 0.309, 0.1927, 0.5188], ["O", 0.0631, 0.1275, 0.0059], ["O", 0.0699, 0.8953, 0.0328], ["O", 0.9629, 0.1362, 0.6725], ["O", 0.5478, 0.1321, 0.7201], ["O", 0.7131, 0.9689, 0.1467], ["O", 0.4143, 0.3737, 0.1152], ["O", 0.7146, 0.6432, 0.3781], ["Zn", 0.1459, 0.595, 0.929], ["O", 0.6515, 0.5078, 0.2174], ["O", 0.0553, 0.4882, 0.4108], ["O", 0.9338, 0.3796, 0.6227], ["Ta", 0.0519, 0.5276, 0.2409], ["Zn", 0.4853, 0.2248, 0.0518], ["Ta", 0.5176, 0.2952, 0.7327], ["O", 0.9398, 0.8919, 0.2266], ["O", 0.5587, 0.9558, 0.965], ["O", 0.2252, 0.7818, 0.2414], ["O", 0.7645, 0.4687, 0.4952], ["O", 0.9246, 0.2719, 0.8756], ["O", 0.7176, 0.1157, 0.3327], ["Zn", 0.8383, 0.3499, 0.7591]]}, "structure_after_r2scan": {"lattice_angstrom": [[11.869, 0.026, 0.258], [0.026, 11.721, 0.258], [0.258, 0.258, 11.537]], "sites_fractional": [["O", 0.9757, 0.4437, 0.1205], ["O", 0.7375, 0.08, 0.594], ["O", 0.5614, 0.8414, 0.5176], ["O", 0.9128, 0.0211, 0.41], ["O", 0.9123, 0.9227, 0.6369], ["O", 0.2069, 0.739, 0.9552], ["Ta", 0.029, 0.1587, 0.8141], ["Ta", 0.5452, 0.7685, 0.6861], ["Zn", 0.5183, 0.4931, 0.1307], ["Ta", 0.686, 0.6387, 0.9359], ["Ta", 0.1251, 0.8668, 0.8668], ["Ta", 0.9283, 0.6266, 0.7931], ["Ta", 0.273, 0.4353, 0.1111], ["O", 0.7902, 0.527, 0.7942], ["O", 0.2816, 0.0452, 0.5631], ["O", 0.455, 0.312, 0.8778], ["Ta", 0.0404, 0.0281, 0.1174], ["O", 0.5362, 0.4326, 0.5308], ["O", 0.6094, 0.6375, 0.613], ["Zn", 0.3887, 0.9721, 0.9597], ["O", 0.3995, 0.8116, 0.0468], ["O", 0.2656, 0.9457, 0.8608], ["Zn", 0.4415, 0.4914, 0.8861], ["Ta", 0.4299, 0.5603, 0.5729], ["O", 0.8914, 0.2523, 0.4397], ["O", 0.5683, 0.705, 0.8344], ["O", 0.8002, 0.7322, 0.8397], ["O", 0.09, 0.8277, 0.4399], ["O", 0.6651, 0.8877, 0.6986], ["Zn", 0.5515, 0.8383, 0.101], ["Zn", 0.2419, 0.1992, 0.9433], ["Ta", 0.631, 0.4912, 0.4005], ["O", 0.1826, 0.2677, 0.4939], ["Zn", 0.0238, 0.3739, 0.9718], ["O", 0.6634, 0.7312, 0.0533], ["O", 0.1543, 0.572, 0.115], ["O", 0.0293, 0.5127, 0.8634], ["O", 0.505, 0.6117, 0.4151], ["Ta", 0.6077, 0.761, 0.3874], ["O", 0.3764, 0.5778, 0.1664], ["O", 0.4007, 0.7023, 0.646], ["O", 0.3883, 0.2664, 0.6347], ["Zn", 0.8103, 0.891, 0.7795], ["Zn", 0.2945, 0.93, 0.682], ["O", 0.6269, 0.3259, 0.3577], ["O", 0.4578, 0.9208, 0.6976], ["O", 0.142, 0.9855, 0.2295], ["O", 0.5359, 0.0785, 0.4865], ["Ta", 0.8029, 0.4564, 0.1594], ["O", 0.0125, 0.7429, 0.8591], ["O", 0.9155, 0.1058, 0.1896], ["Ta", 0.9068, 0.4013, 0.4853], ["O", 0.3582, 0.1208, 0.0103], ["O", 0.7992, 0.5435, 0.0194], ["Zn", 0.839, 0.2224, 0.2859], ["O", 0.5356, 0.8164, 0.263], ["O", 0.1891, 0.4234, 0.2631], ["O", 0.8773, 0.4787, 0.304], ["O", 0.7853, 0.3057, 0.1507], ["O", 0.1701, 0.2137, 0.7933], ["O", 0.573, 0.5208, 0.9713], ["Ta", 0.8115, 0.9792, 0.2813], ["O", 0.3075, 0.5423, 0.9683], ["O", 0.1573, 0.8385, 0.7033], ["O", 0.4471, 0.4748, 0.7208], ["O", 0.6662, 0.3511, 0.7271], ["O", 0.1851, 0.3461, 0.0194], ["Ta", 0.562, 0.1811, 0.3432], ["Zn", 0.0398, 0.808, 0.5996], ["Ta", 0.2961, 0.7001, 0.089], ["Zn", 0.6946, 0.5081, 0.662], ["O", 0.7402, 0.8583, 0.3609], ["O", 0.966, 0.6617, 0.6429], ["Ta", 0.0863, 0.8272, 0.286], ["Zn", 0.201, 0.4215, 0.4435], ["O", 0.0325, 0.9986, 0.825], ["Ta", 0.581, 0.0205, 0.6301], ["O", 0.2975, 0.5159, 0.5187], ["Ta", 0.8887, 0.0639, 0.562], ["O", 0.7912, 0.02, 0.875], ["O", 0.0238, 0.6718, 0.2704], ["O", 0.5355, 0.1481, 0.1974], ["Ta", 0.6851, 0.0475, 0.9921], ["O", 0.6402, 0.1945, 0.9806], ["O", 0.4048, 0.2217, 0.3824], ["Ta", 0.3143, 0.1923, 0.5195], ["O", 0.0777, 0.1384, 0.9987], ["O", 0.0559, 0.903, 0.025], ["O", 0.9726, 0.1564, 0.6605], ["O", 0.5513, 0.1413, 0.7257], ["O", 0.7366, 0.9814, 0.1365], ["O", 0.4124, 0.3609, 0.1175], ["O", 0.7101, 0.6343, 0.3744], ["Zn", 0.148, 0.5896, 0.9277], ["O", 0.6496, 0.4974, 0.222], ["O", 0.0449, 0.4729, 0.4197], ["O", 0.9216, 0.3898, 0.6389], ["Ta", 0.0464, 0.518, 0.2468], ["Zn", 0.482, 0.2158, 0.0447], ["Ta", 0.5113, 0.3065, 0.73], ["O", 0.9469, 0.8902, 0.2252], ["O", 0.5569, 0.9603, 0.9744], ["O", 0.2234, 0.769, 0.2152], ["O", 0.755, 0.4593, 0.504], ["O", 0.9311, 0.2771, 0.8789], ["O", 0.7178, 0.1068, 0.3335], ["Zn", 0.8222, 0.3559, 0.7852]]}, "run_times": ["r²SCAN and HSE06 on the channel's crystal in our DFT code (8 atoms): 52 s on 16 vCPUs (AMD EPYC).", "melt, quench and vibrations of the glass with PET-MAD, 6 runs (107 atoms): 2,468 to 2,674 s each on 4 vCPUs (AMD EPYC).", "r²SCAN relaxation of the glass in our DFT code, 6 runs (107 atoms): 416 to 2,277 s each on 16 vCPUs (AMD EPYC, Intel Xeon).", "levels of the glass in our DFT code, once with HSE06 and twice with dielectric-dependent PBE0, 6 runs (107 atoms): 409 to 850 s each on 16 vCPUs (Intel Xeon).", "melt and quench of the insulator on the channel with PET-MAD, 10 runs (265 atoms): 716 to 1,541 s each on 16 vCPUs (AMD EPYC, Intel Xeon).", "r²SCAN relaxation of the stack in our DFT code, 10 runs (265 atoms): 433 to 1,535 s each on 16 vCPUs (AMD EPYC, Intel Xeon)."]}